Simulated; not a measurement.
{"film": "amorphous Ta₃N₅", "guest": "Al", "method": "Plane-wave PAW DFT in our DFT code, at Γ, in fixed periodic cells with one added atom of the guest. Many starts were proposed by a learned potential, and r²SCAN found every structure here, with a cutoff of 330 eV, coarse grids and a held total spin. Energies are single points at those structures, with a free spin and the program's search for lower electronic states, in r²SCAN, r²SCAN+rVV10 and PBEsol at 570 eV, and in HSE06 and DD-PBE0 at 510 eV. (The cutoffs are smooth, and the program's warnings quote their upper ends, 10% higher.) Another method may prefer another site, spin or path than r²SCAN's. DD-PBE0 is PBE0 with 1/ε∞ of exact exchange, here 0.11. A full shell with a wide gap was tested for a magnetic state only in r²SCAN. There is no spin–orbit coupling, and no thermal or zero-point term. A cell's highest filled and lowest empty Kohn–Sham levels are given where they lie at the guest, shifted for its images, which can put them outside the gap.", "cells": "The film is modelled by 5 periodic cells, with no surface, which were chosen from 8 for a low energy and a wide gap. They were quenched from the melt, with springs to keep hot anions from pairing: 3 by the learned potential NEP89, under 1 GPa, at a median of about 40 K/ps and 2 by the learned potential PET-MAD-S 1.6 at a median of about 300 K/ps. The learned potential PET-MAD-S 1.6 then annealed each briefly and kept whichever of 230 or more local disturbances lowered it, and r²SCAN+rVV10 relaxed it to zero stress. This record uses 2 of them.", "check_against_measurements": "We found no measured energy of solution or charge level to check these against. Ten ions' bonds in silica, two silicate glasses and As₂Se₃ were a mean of 3.7% from those in X-ray absorption, and mostly too long, which missed our mark of 3%. The measured ions have compensating charges nearby, which these lack, and six are in a glass of another composition.", "known_errors": "Cells scatter by a median 0.14 eV, and in 10 trials another seed's first search moved the stablest energy by a mean of 0.15 eV (each about 6% of a typical one), and at worst by 0.65 eV. In cells four times as large, 9 energies at charge +1 moved by a mean of 0.02 eV (about 1%), 16 at +2 by 0.10 eV (2%), and 10 at higher charges by 0.25 eV (5%), and at worst by 0.53 eV. About a tenth of charged sites have a potential that is centred away from the guest, and can be further off. VASP's r²SCAN, at the same structures, differed from 21 energies of solution by a mean of 0.04 eV (1.5%). A search twice as hard found a site over 0.1 eV lower for 16 of 81 charges, and ended that much higher for 3. Real films have rarer and deeper sites, and other defects, than a few small cells do, and their density may differ.", "film_alone": {"atoms_in_a_cell": {"N": 70, "Ta": 42}, "density_g_per_cm3": 10.28, "r²SCAN_permittivity_at_Γ_as_a_median_of_three_cells": {"static": 42.15, "optical": 8.98}, "gap_at_Γ_eV": {"r²SCAN": 1.71, "r²SCAN+rVV10": 1.7, "PBEsol": 1.41, "HSE06": 2.33, "DD-PBE0": 2.14}}, "definitions": "An energy of solution is that of moving one atom from its own crystal (fcc Al, relaxed in each semilocal method on a dense mesh), or from the vacuum, to the lowest site found in a cell. Any electrons go to or from the middle of that method's gap. A real contact sets another Fermi level, and each eV higher adds the charge × 1 eV, so a negative energy needn't mean that the metal dissolves. A charge is the whole cell's, and needn't be the guest's oxidation state. Its images are corrected by Kumagai and Oba's scheme. Charges from 0 to +3 were tried. A learned potential relaxed over 100 starts in a cell, in its voids and its bonds, and at each charge r²SCAN relaxed the lowest few and some others. The guest replaces no atom, so a slow reaction with the film could end lower. A charge has values only if r²SCAN leaves no loose electron, hole or spin in the film in at least half of the cells, though the film's own bonds may take up or give a pair of electrons. A level under 0 or over the gap lies in a band. Two of the film's atoms count as bonded up to 0.33 Å over their covalent radii's sum, unless both are Si, Ge, B or P and they share two or more N, O or C neighbours. A bond is listed as broken or made only if their distance also changes by over 0.5 Å, and a metal's contacts with metals, Si or Ge aren't listed.", "stablest_charge_at_mid-gap": {"r²SCAN": "+3", "r²SCAN+rVV10": "+3", "PBEsol": "+3", "HSE06": "+3", "DD-PBE0": "+3"}, "its_mean_energy_of_solution_eV": {"from_its_crystal": {"r²SCAN": -3.9, "r²SCAN+rVV10": -4.08, "PBEsol": -3.71}, "from_the_free_atom": {"r²SCAN": -7.48, "r²SCAN+rVV10": -7.82, "PBEsol": -7.52, "HSE06": -7.57, "DD-PBE0": -7.28}}, "references'_moments_μB": {"the_free_atom": 1.0}, "methods_agree_on": {"the_sign_from_its_crystal": true, "the_sign_from_the_free_atom": true}, "by_charge": {"+3": {"mean_from_its_crystal_eV": {"r²SCAN": -3.9, "r²SCAN+rVV10": -4.08, "PBEsol": -3.71}, "mean_from_the_free_atom_eV": {"r²SCAN": -7.48, "r²SCAN+rVV10": -7.82, "PBEsol": -7.52, "HSE06": -7.57, "DD-PBE0": -7.28}, "r²SCAN_lowest_sites": {"cell 1": {"from_its_crystal_eV": -3.43, "charge_correction_in_that_eV": 0.48, "film's_bonds_changed": "none", "neighbours_Å": "N 1.91, N 1.97, N 1.99, N 2.01", "guest's_Bader_charge_e": 2.5, "cell's_moment_μB": 0, "atoms_within_3.6_Å_of_the_guest_xyz": "N 1.48 -0.22 -1.19; N -1.51 0.80 -0.99; N -0.43 -1.55 1.17; N 0.88 1.70 0.63; Ta 2.41 1.72 -0.94; N -2.63 0.20 1.67; Ta -3.16 -0.02 -0.17; N -2.68 -1.70 -0.98; Ta -1.30 2.18 -2.30; Ta -1.48 -1.17 2.86; N 2.18 -0.11 2.67; Ta 2.63 -1.89 -1.24; Ta 0.01 3.50 0.65; N 0.67 1.94 -2.95"}, "cell 2": {"from_its_crystal_eV": -4.36, "charge_correction_in_that_eV": 0.27, "film's_bonds_changed": {"broken": {"Ta–N": 5}, "made": {"Ta–N": 4}}, "neighbours_Å": "N 1.88, N 1.89, N 1.97, N 2.01, N 2.08", "guest's_Bader_charge_e": 2.53, "cell's_moment_μB": 0, "atoms_within_3.6_Å_of_the_guest_xyz": "N 1.64 -0.78 -0.49; N -1.67 0.52 -0.73; N 0.29 0.92 1.71; N -0.83 -1.84 -0.01; N 0.75 1.53 -1.19; N 0.88 -1.98 2.04; Ta 2.51 0.67 -1.49; Ta -1.30 2.04 -2.01; Ta 1.87 -2.55 0.22; Ta 2.01 2.02 1.39; Ta -2.84 -1.47 -0.26; Ta 0.83 -0.41 3.28; Ta -3.09 1.48 0.58; Ta -0.89 -3.02 1.48; N -2.77 0.44 2.22"}}}}, "charges_with_no_value": {"0": "In r²SCAN an electron lies in the film, away from the guest, in most or all of the cells.", "+1": "In r²SCAN an electron lies in the film, away from the guest, in most or all of the cells.", "+2": "In r²SCAN an electron lies in the film, away from the guest, in most or all of the cells."}, "run_times": ["the guest's starting places, by geometry alone, 2 runs: 6 s each on 4 vCPUs (AMD EPYC).", "relaxations with a learned potential, and not DFT, 16 runs (113 atoms): 6 to 21 s each on one shared H100.", "relaxations at each charge, in r²SCAN at the searches' cutoff, in our DFT code, 2 runs (113 atoms): 898 to 1,439 s each on 8 vCPUs (AMD EPYC, Intel Xeon).", "single points in r²SCAN, then r²SCAN+rVV10, then PBEsol, with the search for lower states, in our DFT code, 4 runs (112 to 113 atoms): 145 to 197 s each on 8 vCPUs (AMD EPYC).", "single points in HSE06, then DD-PBE0, with the search for lower states, in our DFT code, 3 runs (112 to 113 atoms): 17 to 22 s each on one H200.", "relaxations of the film with the guest taken out, in r²SCAN at the searches' cutoff, in our DFT code, 2 runs (112 atoms): 70 to 117 s each on 4 vCPUs (AMD EPYC).", "single points in HSE06, then DD-PBE0, with the search for lower states, in our DFT code (113 atoms): 2,271 s on 16 vCPUs (Intel Xeon).", "the free atom in r²SCAN, in our DFT code (1 atoms): 227 s on 8 vCPUs (AMD EPYC).", "the free atom in r²SCAN+rVV10, in our DFT code (1 atoms): 298 s on 8 vCPUs (AMD EPYC).", "the free atom in PBEsol, in our DFT code (1 atoms): 52 s on 8 vCPUs (AMD EPYC).", "the free atom in HSE06, in our DFT code (1 atoms): 107 s on 8 vCPUs (AMD EPYC).", "the free atom in DD-PBE0, in our DFT code (1 atoms): 127 s on 8 vCPUs (AMD EPYC).", "the guest's own crystal, relaxed in r²SCAN, in our DFT code (1 atoms): 9 s on 8 vCPUs (AMD EPYC).", "the guest's own crystal, relaxed in r²SCAN+rVV10, in our DFT code (1 atoms): 8 s on 8 vCPUs (AMD EPYC).", "the guest's own crystal, relaxed in PBEsol, in our DFT code (1 atoms): 6 s on 8 vCPUs (AMD EPYC)."]}